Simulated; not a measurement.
{"formula": "Ba2HgS5", "space_group": "Pnma", "property": "an insulator's band gap by Slater's half-occupation idea, a semilocal stand-in for GW", "method": {"name": "the DFT-1/2 method, starting from the crystal as relaxed in r²SCAN+rVV10", "program": "VASP 6.6.1; Quantum ESPRESSO 7.5 for the free atoms' tabulated potentials", "run_in": "PBEsol-1/2", "in_general": "Ferreira, Marques and Teles's method (2008) adds to PBEsol the change in an atom's potential on losing half an electron, cut off to give the widest gap. It is self-consistent, without spin–orbit coupling. Against Tran and Blaha's measured gaps (2017), ours average 0.3 eV too wide for 32 semiconductors (at worst 1.0), and too narrow for five wide-gap oxides (0.5), seven wide-gap halides (1.0), and copper(I) oxide and halides (0.9). Quantum ESPRESSO's atomic code gives that change in the potential, and VASP the levels. Our own scripts trim the change, add it to the PAW data, choose the shells and radii, and find the band edges.", "caveats": ["Its base functional and its rule for d shells were kept here partly because the alternatives overshot measured gaps further, and this crystal may have been among those compared."]}, "caution": "Some of these results are doubtful; see the notes after them.", "values": {"band_gap_in_PBEsol-1/2_in_eV": 1.81, "excess_of_the_least_direct_gap_over_the_band_gap_in_PBEsol-1/2_in_eV": 0}, "structure": {"cell": {"a": 12.203, "b": 8.611, "c": 8.334}, "sites": [["Ba", "8d", 0.1878, 0.0067, 0.1431], ["Hg", "4c", 0.4915, 0.25, 0.9845], ["S", "4c", 0.1771, 0.25, 0.4448], ["S", "4c", 0.3056, 0.25, 0.9097], ["S", "4c", 0.4725, 0.25, 0.4296], ["S", "8d", 0.068, 0.5499, 0.8024]], "relaxed_in": "r²SCAN+rVV10", "starting_structure": "a measured one from the Crystallography Open Database"}, "notes_on_the_results": {"notes": ["Band gap in PBEsol-1/2, by VASP, on the structure that r²SCAN+rVV10 gave: 1.81 eV, direct, at a point near k = (0, 0, 0.42). Here k is in the reciprocal axes of the conventional cell.", "In plain PBEsol, the valence top's projection on the atoms' orbitals is 88% S p. A quarter of an electron was taken from S 3p, since its atoms are bonded to corrected atoms and share the hole with them.", "The radius was scanned on a coarser k-mesh, where plain PBEsol gives a gap of 1.60 eV. With S 3p's potential cut off at 1.34, 1.57 and 1.83 Å, the gap is 1.74, 1.80 and 1.79 eV, so 1.65 Å was taken, at the peak of a curve through those.", "With the correction, the projection is 90% S p at the valence top, and 63% S p and 21% S s at the conduction bottom. Both edges have much S p in them. The correction lowers all of a shell's orbitals alike, so the method is unreliable for such a gap.", "Band gap in r²SCAN+rVV10 itself, by our DFT code in the ground state: 1.90 eV, direct, at a point near k = (0, 0, 0.42)."], "on_the_method": {"caveats": ["With the correction, the projection is 90% S p at the valence top, and 63% S p and 21% S s at the conduction bottom. Both edges have much S p in them. The correction lowers all of a shell's orbitals alike, so the method is unreliable for such a gap."]}}, "run_times": {"this_calculation": ["VASP, PBEsol-1/2 ground state and band-edge search, with the coarser runs that choose the correction (32 atoms, 18 k-points): 43 min on 16 vCPUs (AMD EPYC)."]}}